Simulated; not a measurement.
{"formula": "Cd5SeS4", "space_group": "R3m", "property": "surface energy and band edges", "of": {"face": "(1 1 -2 3)", "terminations": ["S, with Cd at 0.10 Å, S at 0.41 Å, Cd at 0.51 Å, S at 0.81 Å, Cd at 0.91 Å and S at 1.22 Å beneath it as cut", "Cd, with Se at 0.12 Å beneath it as cut"]}, "method": {"name": "r²SCAN+rVV10 on a slab", "program": "dft"}, "notes": ["The cut breaks 7.3 Cd–S (2.53 to 2.54 Å) and 1.6 Cd–Se (2.61 Å) bonds per nm², for the two new faces together.", "The slab's two sides differ, so its energy and stress are their means, and any pair of numbers is in the order of the terminations.", "The slab is bare and stoichiometric. A learned potential (PET-OMat) chose its cut.", "The remaining notes are on the crystal's structure and ground state.", "The gap in r²SCAN+rVV10 is typically 20 to 30% too narrow, by our tests."], "caution": "Some of these results are doubtful; see the notes after them.", "structure": {"cell": {"a": 4.171, "c": 51.13}, "sites": [["Cd", "3a", 0, 0, 0], ["Cd", "3a", 0, 0, 0.1965], ["Cd", "3a", 0, 0, 0.3987], ["Cd", "3a", 0, 0, 0.5955], ["Cd", "3a", 0, 0, 0.7976], ["Se", "3a", 0, 0, 0.6471], ["S", "3a", 0, 0, 0.0494], ["S", "3a", 0, 0, 0.2461], ["S", "3a", 0, 0, 0.4483], ["S", "3a", 0, 0, 0.8472]], "relaxed_in": "r²SCAN+rVV10", "starting_structure": "a calculated one from the Alexandria database", "slab": {"atoms": 80, "thickness_A": 16.6, "surface_cell": {"a": 7.22, "b": 17.21, "gamma": 94.0}}}, "values": {"mean_surface_energy_J_per_m2": null, "ionisation_energy_eV": null, "electron_affinity_eV": null}, "ground_state": {"method": "r²SCAN+rVV10", "program": "dft", "energy_above_hull_meV_per_atom": 7, "magnetic_order": "none"}, "notes_on_the_results": {"notes": ["As cut, the slab has an electric field inside, from a polar cut or from charge that passes between its sides, and it wasn't relaxed. Another termination of this face needn't have one. Such a field tilts a slab's levels, and makes its energy depend on its thickness. So its figures are unreliable, and none is given as a value."], "on_the_method": {"known_error": "None applies, since it gives no value."}}, "run_times": {"this_property": ["The learned potential PET-OMat, first guess at the structure, which DFT may not use (10 atoms): 8 s on 4 vCPUs (AMD EPYC).", "The learned potential PET-OMat, screening and relaxations of candidate slabs, 4 runs (at most 128 atoms): from 33 s (1 face) to 3.3 min (14 faces) on 16 vCPUs (Intel Xeon), summing to 6.3 min.", "r²SCAN+rVV10 relaxation in a fixed cell, 4 runs (cell with vacuum): from 32 s (50 atoms, 3 k-points, 4 steps) to 81 s (80 atoms, 4 k-points, 4 steps) on 16 vCPUs (AMD EPYC), summing to 4.2 min.", "r²SCAN+rVV10 single point, 17 runs: from 20 s (50 atoms, 2 k-points, cell with vacuum) to 6.5 min (80 atoms, 32 k-points, cell with vacuum) on 16 vCPUs (AMD EPYC), summing to 36 min.", "r²SCAN+rVV10 single point, 4 runs (10 atoms): from 17 s (60 k-points) to 31 s (72 k-points) on 4 vCPUs, summing to 93 s.", "r²SCAN+rVV10 single point with band energies, 2 runs (80 atoms, cell with vacuum): 3.4 min (5 k-points, bands at 15 k-points) and 7.6 min (6 k-points, bands at 17 k-points) on 16 vCPUs (AMD EPYC).", "r²SCAN+rVV10 single point with band energies, 2 runs (10 atoms, bands at 1 k-point): 11 s (25 k-points) and 21 s (100 k-points) on 4 vCPUs.", "HSE06 single point (10 atoms, 100 k-points): 48 s on 16 vCPUs (AMD EPYC).", "HSE06 single point, 2 runs (50 atoms, cell with vacuum): 15 min (2 k-points) and 31 min (3 k-points) on 16 vCPUs (AMD EPYC).", "Together these used 28 vCPU-hours.", "These runs were for 6 cuts of its faces together."]}}